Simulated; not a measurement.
{"formula": "Na2BaCoV2O8", "space_group": "P-3", "property": "magnetic ordering temperature, exchange couplings and magnons", "method": {"name": "r²SCAN+U (U = 2.3 eV on Co and 1 eV on V) fit to collinear orders' energies, with a classical Monte Carlo", "program": "The DFT code and UppASD 6.0.2", "known_error": "On oxides and fluorides with a U it was mostly too low, and came within a quarter of the measured ordering temperature for 7 of 9 in our first test but only 1 of 11 in a second, where it gave 0.1 to 2 times the measured one, and it was far too high for a ferromagnetic iodide."}, "notes": ["These values belong to the calculated collinear order, which may well not be the real one, and another order would have others.", "The couplings are from the energies of collinear orders, with the relaxed crystal held. 20 runs were made, in cells of up to 56 atoms. The k-meshes have 48 to 96 points.", "The Curie–Weiss temperature is much rougher than an ordering temperature, and can have the wrong sign where couplings compete.", "A coupling's neighbours are the number of such pairs that an atom of its first site has, on average.", "With the same couplings, quantum spins S would have mean-field and Curie–Weiss temperatures (S + 1)/S times as large as these classical ones.", "With a U the couplings and magnons may still be too strong. Classical spins order too low, which can hide that in the temperature.", "The remaining notes are on the crystal's structure and ground state.", "In our tests on oxides, the gap in r²SCAN with a U missed measured ones by 0.5 eV on average, and was about as often too wide as too narrow.", "r²SCAN+U can choose the wrong magnetic order, or give one to a crystal that really has none.", "With a U, an order of the d orbitals can distort a crystal far more than it really does."], "caution": "Some of these results are doubtful; see the notes after them.", "structure": {"cell": {"a": 5.519, "c": 7.058}, "sites": [["Na", "2d", "1/3", "2/3", 0.3329], ["Ba", "1a", 0, 0, 0], ["Co", "1b", 0, 0, 0.5], ["V", "2d", "1/3", "2/3", 0.7634], ["O", "2d", "1/3", "2/3", 0.002], ["O", "6g", 0.1017, 0.3381, 0.6792]], "relaxed_in": "r²SCAN+U (U = 2.3 eV on Co and 1 eV on V)", "starting_structure": "a measured one from the Crystallography Open Database"}, "values": {"curie_temperature_K": null, "mean_field_temperature_K": 4.7, "curie_weiss_temperature_K": 4.7, "model_keeps_the_order": null, "magnon_bandwidth_meV": null, "mean_spins_with_what_they_induce_μB": {"Co": 3.0}, "chief_couplings": [{"pair": "Co–Co", "distance_Å": 5.52, "neighbours": 2, "J_meV": 0.34}, {"pair": "Co–Co", "distance_Å": 5.52, "neighbours": 2, "J_meV": 0.16}, {"pair": "Co–Co", "distance_Å": 5.52, "neighbours": 2, "J_meV": 0.11}, {"pair": "Co–Co", "distance_Å": 7.06, "neighbours": 2, "J_meV": -0.01}, {"pair": "Co–Co", "distance_Å": 8.96, "neighbours": 6, "J_meV": 0.0}]}, "ground_state": {"method": "r²SCAN+U", "program": "dft", "energy_above_hull_meV_per_atom": 0, "magnetic_order": "ferromagnetic", "kind_of_order_is_decided_in_this_method": false}, "notes_on_the_results": {"notes": ["They are fitted to E = −Σ J e·e over pairs of unit vectors, so a positive J favours parallel spins. There are 8 couplings, out to 9.0 Å, which take in those of longer bonds. Of the couplings, 1 is too small to tell from none, and taken as none. The fit misses the energies by 0.00 meV per spin, where those energies span 1.0 meV per spin. Its orbitals' filling has less symmetry than its atoms, so pairs that only the atoms' symmetry relates have couplings of their own, and the spins' order is given its best orientation to the orbitals. The model keeps that filling at every temperature.", "All of one atom's couplings add up to: Co +1.22 meV.", "Cooled in UppASD, the model ends in another collinear order, under 0.01 meV per spin below this order. That gain is 0.6% of the cooled state's energy. In that state the Co–Co pairs at 7.06 Å that are parallel in this order have a mean cosine of −1.00, and the Co–Co pairs at 8.96 Å that are parallel in this order have a mean cosine of −1.00. The gain is under twice what the fit misses its own energies by, so it doesn't show which state is really lower.", "In a classical Monte Carlo (UppASD) the cooled state orders at 2.4 K, against 4.7 K in mean field. Since that state isn't the collinear order that was calculated, only the mean-field figure, which is nearly the same for both, is given as a value. In one direction its order has next to no stiffness, since its layers or chains are hardly coupled or since couplings cancel, and a lone layer or chain of such spins never quite orders. So the Monte Carlo's figure is only an estimate: the temperature at which the order spreads across the finite sample that was simulated, or across one of its layers. Whether and where the real crystal orders would depend on its anisotropy and on quantum fluctuations, which are left out.", "The remaining notes are on the crystal's structure and ground state.", "The crystal's relaxation began in space group P-3m1 with 14 atoms in the primitive cell, and didn't keep that symmetry.", "The magnetic order is undecided, since the lowest states are too close to rank with confidence.", "The gap depends on the order: in r²SCAN+U and on the same k-points, another state, with opposed spins and no net moment, has a gap that is 0.06 eV wider."]}, "run_times": {"this_property": ["r²SCAN+U single point, 20 runs (spin-polarised): from 37 s to 6.7 min (both of those: 28 atoms, 80 k-points) on 16 vCPUs (Intel Xeon), summing to 41 min.", "UppASD, classical Heisenberg Monte Carlo temperature scan with the model's ground state (1 spin and 7 couplings per cell, supercells of some thousands of spins): 42 s on 16 vCPUs (AMD EPYC).", "Together these used 11 vCPU-hours."]}}